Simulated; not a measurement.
{"property": "capture of carriers at a defect's level", "host": "monoclinic HfO₂", "formula": "HfO2", "space_group": "P2_1/c", "defect": "Mg on a site of Hf next to Nb on a site of Hf", "symbol": "Mg_Hf–Nb_Hf", "level": "(+1/0)", "method": "Every value is calculated by DFT, and not measured, in our plane-wave PAW DFT code. Each is under its method's name: the screened hybrid HSE06; DD-r²SCAN, which is r²SCAN with a share of 1/ε∞ = 0.22 of unscreened exact exchange; the middle-range hybrid HISS; or plain r²SCAN, whose gap is too narrow. The cell has 144 sites, on r²SCAN's lattice, with one mean-value k-point and smooth cutoffs centred on 510 eV (HSE06 and HISS) and 540 eV (DD-r²SCAN and r²SCAN). Each charge's start came from a search of many sites, shapes and spins in r²SCAN and HSE06, on an earlier build. HSE06 relaxed those starts. To find two states that a downhill path joins, one charge's structure is then given the other charge and relaxed. Each method relaxed both states at those spins, and followed each along the line through the minima, with closed shells kept unpolarised. Lower electronic states were searched for at both minima's structures, and not at the other points. The points take a looser SCF tolerance than the default, which moved a test's energy by under 0.2 meV. Where the carrier leaves its orbital on the defect, the difference of the two curves is extended as a straight line. Levels have Kumagai and Oba's correction (Phys. Rev. B 89, 195205), and count from that method's own band edges. The ions beyond the cell are added, as a second vibration that a point charge displaces, to the relaxation energies, Huang–Rhys factors, light, barriers and cross-sections. Cross-sections follow Alkauskas, Yan and Van de Walle (Phys. Rev. B 90, 075202), on each method's anharmonic curves. All take HSE06's electron–phonon coupling with the bands within 26 meV of the edge, uncorrected for the cell's charge, and a point charge's Sommerfeld factor at HSE06's harmonic mean mass. That analysis is by our own code. There is no spin–orbit coupling, dispersion term, vibrational entropy or narrowing of the gap by vibrations.", "lab_check": {"result": "This kind missed most of the marks that were set before it was compared with measurements. Only its levels passed. The figures are HSE06's, mostly for Si, Ge and GaN, and no gate oxide or silicon nitride was checked.", "levels": "Passed in HSE06 and DD-r²SCAN, and missed in the other two. 55 of 57 were found, and missed by 0.13 eV on average (10% of the gap), and by up to 0.67. DD-r²SCAN's missed by 0.13, HISS's by 0.18 and r²SCAN's by 0.28. Differences within a host missed by 0.14 eV, which is 90% of their mean size, though those over 0.2 eV had the right sign in 93% of pairs. The only three in oxides (Ga₂O₃ and ZnO) were all about 0.4 eV too shallow (34 to 71% of their depth). HSE06's gaps of GaN and AlN are 8% too narrow, and the other hybrids' 5 to 16% too wide. Oxides' gaps may be further off.", "relaxation_energies": "Missed. 20 were too large by 0.17 eV on average (53% of the measured mean), as an offset and not a factor, and the other hybrids' were larger still. In GaN about 0.07 eV of that comes from how the measured ones are defined. Changes within a host were good to 28%, and those over 0.1 eV had the right sign in 96% of pairs. Ten phonon energies were 37% too low, largely as they leave out the ions beyond the cell.", "light": "Missed. All 16 energies were too low, by 0.45 eV on average (17%; DD-r²SCAN's missed by 12% and HISS's by 11%) and by up to 1.3 in ZnO, though changes over 0.2 eV within a host all had the right sign. Ten widths in GaN were within 11% on average, but their order was unreliable.", "cross_sections": "Missed badly. 30 of 44 got a value. The 16 that release under three times their relaxation energy were off by a median factor of 10, and by up to 10⁵. The other 14 were off by a median factor of about 6,000, and by up to 10¹⁰ or more, nearly all too low, as were all 7 at attractive centres.", "barriers": "Missed. The cross-sections' own had a value for only 11, which missed by 0.02 eV on average, or as much as their size. Of the 16 classical barriers on the curves, 8 were under 0.1 eV, and the rest were 0.12 to 2.3 eV. So a high barrier or a small cross-section here doesn't show that the real capture is slow."}, "known_error": "A random sample, of 69 levels of 25 defects, was repeated in HSE06 in a cell about twice as large, at one k-point. In gaps over 2 eV the levels moved by 0.3% of the gap on average, the relaxation energies by 1.5% of their mean and the barriers by 5% of theirs. In narrower gaps those were 1.3%, 7% and 27%, the last mostly in a few cases. Cross-sections typically moved under twofold, but at worst by over 10⁵ (in Ge). By the later, fuller set of those repeats, about one in nine distances between the minima, and one in seven Huang–Rhys factors, moved by 10% or more. Searching 26 crossings in all coordinates changed their barriers by about 20% of their mean, and lowered 5 by over 0.1 eV. In a small cell, VASP's HSE06 repeated 172 sums of the two relaxation energies to 0.3% of their mean in the wider gaps, and to 0.5% in the narrower. In one more it ended in another electronic state, and was 55% higher. A barrier that rests on an extended curve is rough. Searching 61 defects again, with three times the random moves, found a lower state at 7 of their 183 stable charges (4%).", "definitions": "Q is the mass-weighted distance along the straight line from the higher charge's minimum (x = 0) to the lower's (x = 1). A charge's relaxation energy is its energy at the other's structure above its own minimum. Its phonon energy is from the cell's curvature along Q about that minimum, and its Huang–Rhys factor counts the phonons in its relaxation. A barrier on the curves is the least classical energy at which the two states meet, with the carrier at its band's edge. Tunnelling or a crossing off the line can make a real activation energy far lower, and a repulsive centre's field adds to it. Marcus's is (released − λ)²/4λ, for the mean relaxation energy λ, where the two are within twofold. A capture is inverted if it releases more than the final charge's relaxation energy. Light's energies are vertical ones, between the level and that band's edge. They're given where they lie in the gap and both charges keep the carrier on the defect, and don't show that it glows. A width is at half height, for a Gaussian. It takes one vibration along the line for all those in the cell, and so is narrower than they would give wherever soft and stiff ones both take part. A cross-section is for direct capture by many phonons alone, into one final structure, and is the coefficient over √(3kT/m), with the density-of-states mass. It leaves out capture through excited or hydrogen-like states, other vibrations, Auger capture and light, so a real one can be far larger. The carrier is taken to be in its band, though many oxides trap holes by themselves. A host's atom between the sites, with an empty site beside it, has sometimes just swung aside by about 1 Å, with its bonds whole. A small v is a vacancy.", "notes_with_values_in_HSE06_unless_they_name_another_method": ["In this host HSE06 traps a hole with no defect, about 0.11 eV from its band's edge. So a defect binds one only by as much as its level is deeper than that.", "Some of these results are doubtful; see the notes after them."], "band_gap_eV": {"HSE06": 5.72, "DD-r²SCAN": 6.58, "HISS": 6.58, "r²SCAN": 4.59}, "level_above_valence_band_eV": {"HSE06": 3.93, "DD-r²SCAN": 4.29, "HISS": 4.31, "r²SCAN": 3.3}, "distance_between_the_minima_u½Å": {"HSE06": 1.41, "DD-r²SCAN": 1.42, "HISS": 1.41, "r²SCAN": 1.36}, "longest_move_of_an_atom_Å": {"HSE06": 0.1, "DD-r²SCAN": 0.11, "HISS": 0.11, "r²SCAN": 0.1}, "part_of_each_relaxation_energy_from_ions_beyond_the_cell_eV": 0.28, "states": [{"charge": 1, "net_spin_μB": 0, "structure_in_HSE06": "One Mg lies on a 7-fold site of Hf, with 7 O at 2.02 to 2.28 Å. One Nb lies on a 7-fold site of Hf, with 7 O at 1.85 to 2.30 Å. Those two atoms are 3.81 Å apart. Of the host's other atoms, these have drawn together: O–O from 2.79 to 1.46 Å. Of the host's other atoms, these have drawn apart: Hf–O from 2.14 to 3.05 Å.", "relaxation_energy_eV": {"HSE06": 0.94, "DD-r²SCAN": 0.98, "HISS": 1.03, "r²SCAN": 0.85}, "phonon_energy_meV": {"HSE06": 54, "DD-r²SCAN": 55, "HISS": 57, "r²SCAN": 52}, "Huang_Rhys_factor": {"HSE06": 16.0, "DD-r²SCAN": 16.0, "HISS": 16.0, "r²SCAN": 14.0}}, {"charge": 0, "net_spin_μB": 1, "structure_in_HSE06": "One Mg lies on a 7-fold site of Hf, with 7 O at 2.03 to 2.33 Å. One Nb lies on a 7-fold site of Hf, with 7 O at 1.93 to 2.29 Å. Those two atoms are 3.76 Å apart. Of the host's other atoms, these have drawn together: O–O from 2.79 to 1.46 Å. Of the host's other atoms, these have drawn apart: Hf–O from 2.14 to 3.04 Å.", "relaxation_energy_eV": {"HSE06": 0.95, "DD-r²SCAN": 0.99, "HISS": 1.05, "r²SCAN": 0.72}, "phonon_energy_meV": {"HSE06": 53, "DD-r²SCAN": 54, "HISS": 56, "r²SCAN": 50}, "Huang_Rhys_factor": {"HSE06": 16.0, "DD-r²SCAN": 17.0, "HISS": 17.0, "r²SCAN": 12.0}}], "electron_capture": {"reaction": "Mg_Hf–Nb_Hf(+1) + e⁻ → Mg_Hf–Nb_Hf(0)", "centre": "attractive", "energy_released_eV": {"HSE06": 1.79, "DD-r²SCAN": 2.29, "HISS": 2.26, "r²SCAN": 1.29}, "barrier_rests_on_an_extended_curve_in": "HSE06, DD-r²SCAN and HISS", "Marcus's_barrier_eV": {"HSE06": 0.19, "DD-r²SCAN": 0.43, "HISS": 0.36, "r²SCAN": 0.08}, "emitted_light_eV": {"HSE06": 0.84, "DD-r²SCAN": 1.3, "HISS": 1.21, "r²SCAN": 0.57}, "its_width_at_0_K_eV": {"HSE06": 0.57, "DD-r²SCAN": 0.59, "HISS": 0.61, "r²SCAN": 0.44}, "absorbed_light_that_frees_the_carrier_eV": {"HSE06": 2.73, "DD-r²SCAN": 3.27, "HISS": 3.29, "r²SCAN": 2.15}, "doubts_on_the_cross_section": "An attractive centre often captures much faster through its hydrogen-like states.", "direct_multiphonon_cross_section_at_300_K_cm²": {"HSE06": 2.2e-15, "DD-r²SCAN": 2.4e-17, "HISS": 1e-16, "r²SCAN": 4.3e-15}, "its_range_among_the_hybrids_in_decades": 2.0, "in_HSE06": {"coupling_eV_per_u½Å": 0.042, "coupling_taken_at": "Mg_Hf–Nb_Hf(0)", "Sommerfeld_factor_at_300_K": 10.0, "coefficient_at_300_K_cm³_per_s": 2.1e-08, "cross_section_cm²": {"150 K": 2.7e-15, "450 K": 2.7e-15}, "its_activation_energy_near_300_K_eV": 0.01}}, "hole_capture": {"reaction": "Mg_Hf–Nb_Hf(0) + h⁺ → Mg_Hf–Nb_Hf(+1)", "centre": "neutral", "energy_released_eV": {"HSE06": 3.93, "DD-r²SCAN": 4.29, "HISS": 4.31, "r²SCAN": 3.3}, "barrier_on_the_curves_eV": {"HSE06": "over 2.5", "DD-r²SCAN": "over 2.5", "HISS": "over 2.5"}, "Marcus's_barrier_eV": {"HSE06": 2.35, "DD-r²SCAN": "over 2.5", "HISS": "over 2.5", "r²SCAN": 2.0}, "emitted_light_eV": {"HSE06": 2.99, "DD-r²SCAN": 3.31, "HISS": 3.28, "r²SCAN": 2.44}, "its_width_at_0_K_eV": {"HSE06": 0.56, "DD-r²SCAN": 0.57, "HISS": 0.59, "r²SCAN": 0.54}, "absorbed_light_that_frees_the_carrier_eV": {"HSE06": 4.88, "DD-r²SCAN": 5.28, "HISS": 5.36, "r²SCAN": 4.02}, "doubts_on_the_cross_section": "In HSE06 the capture releases over three times its relaxation energy, where one vibration gives far too little, and other routes usually take over.", "direct_multiphonon_cross_section_at_300_K_cm²": {"HSE06": "under 1e-24", "DD-r²SCAN": "under 1e-24", "HISS": "under 1e-24", "r²SCAN": "under 1e-24"}, "in_HSE06": {"coupling_eV_per_u½Å": 0.0093, "coupling_taken_at": "Mg_Hf–Nb_Hf(+1)", "Sommerfeld_factor_at_300_K": 1.0}}, "agreement_between_methods": {"the_level_lies": {"in the gap's upper half": "HSE06, DD-r²SCAN, HISS and r²SCAN"}, "the_lower_barrier_on_the_curves_is": {"the electron's": "HSE06, DD-r²SCAN, HISS and r²SCAN"}, "the_electron's_capture_is": {"inverted": "HSE06, DD-r²SCAN, HISS and r²SCAN"}, "the_hole's_capture_is": {"inverted": "HSE06, DD-r²SCAN, HISS and r²SCAN"}, "range_of_λ_among_the_hybrids_as_percent_of_its_mean": 9}, "atoms_in_HSE06": {"orbital_that_takes_the_carrier": "By Löwdin's projections at x = 0.5 and one k-point, which can make like atoms differ, it has 74% on Nb1 (mostly d), and 1% on the half of the atoms that is furthest from the defect.", "bonds_and_near_distances_that_change_most_Å_from_+1_to_0": ["O6–Nb1 2.067 → 2.176", "O6–Hf2 2.334 → 2.230", "Hf1–O1 2.167 → 2.072", "O1–Mg1 2.174 → 2.079", "O1–Nb1 1.846 → 1.935", "O2–Nb1 1.951 → 2.033"], "columns": "atom | place at x = 0, in Å from the defect's middle | move to x = 1, in Å | moments at x = 0 and 1, in μB | Bader charges likewise", "nearest_atoms": ["Mg1 | -1.48 1.18 0.20 | 0.06 -0.03 0.01 | 0.00 0.00 | 1.77 1.77", "Nb1 | 1.48 -1.18 -0.20 | 0.02 0.00 -0.02 | 0.00 0.77 | 2.93 2.54", "O1 | 0.41 0.14 0.51 | -0.01 0.07 0.04 | 0.00 0.02 | -1.24 -1.32", "O2 | -0.09 -2.30 -0.49 | -0.04 -0.06 -0.03 | 0.00 0.02 | -1.29 -1.33", "O3 | -2.04 -0.15 -1.22 | -0.01 0.00 0.00 | 0.00 0.00 | -1.44 -1.45", "O4 | 0.82 -0.58 -2.04 | -0.01 0.02 -0.03 | 0.00 0.01 | -1.31 -1.32", "O5 | -0.21 2.78 0.33 | -0.02 0.04 0.01 | 0.00 0.00 | -0.77 -0.77", "O6 | 2.16 -2.61 1.12 | 0.00 -0.08 0.07 | 0.00 0.03 | -1.36 -1.39", "O7 | 3.03 -0.13 -1.13 | 0.06 0.04 -0.06 | 0.00 0.02 | -1.36 -1.39", "O8 | -2.48 -0.20 1.44 | 0.00 -0.01 0.00 | 0.00 0.00 | -1.44 -1.44", "O9 | -2.92 2.50 1.27 | 0.00 0.00 0.01 | 0.00 0.00 | -1.43 -1.43", "O10 | -0.33 2.35 1.72 | 0.01 0.04 0.01 | 0.00 0.00 | -0.79 -0.79", "O11 | 2.68 -0.18 1.42 | 0.02 0.01 0.00 | 0.00 0.01 | -1.37 -1.38", "O12 | -2.40 2.46 -1.44 | 0.00 0.00 0.00 | 0.00 0.00 | -1.43 -1.42", "Hf1 | 1.19 0.91 2.38 | -0.02 -0.01 -0.03 | 0.00 0.01 | 2.77 2.76", "Hf2 | 1.06 -4.22 2.40 | 0.01 0.01 0.00 | 0.00 0.01 | 2.77 2.77"]}, "curves_in_HSE06": {"columns": "x | Q in u½Å | the cell's energy in eV above its own minimum, of Mg_Hf–Nb_Hf(+1) | of Mg_Hf–Nb_Hf(0). Brackets mark a point that the curve leaves out, as one charge's electrons are changing their state there or before it, and a dash one that wasn't obtained.", "points": ["-1.84 | -2.60 | 2.616 | –", "-1.38 | -1.94 | 1.413 | –", "-0.92 | -1.29 | 0.611 | (1.928)", "-0.46 | -0.64 | 0.146 | (1.390)", "0.00 | 0.00 | 0.000 | 0.667", "0.25 | 0.35 | 0.043 | 0.374", "0.50 | 0.70 | 0.168 | 0.166", "0.75 | 1.06 | 0.374 | 0.041", "1.00 | 1.41 | 0.658 | 0.000", "1.46 | 2.06 | 1.379 | 0.138", "1.96 | 2.76 | 2.443 | 0.598", "2.47 | 3.48 | 3.829 | 1.400", "3.00 | 4.23 | 5.604 | 2.602"]}, "host_crystal": {"primitive_cell_Å": ["5.1136 0.0000 -0.0068", "0.0000 5.1816 0.0000", "-0.8647 0.0000 5.2237"], "supercell_matrix": [[-1, 2, -1], [1, 2, 1], [2, -1, -1]], "nearest_image_Å": 12.4, "means_over_directions_in_r²SCAN": {"optical_permittivity": 4.55, "static_permittivity": 17.6, "mean_longitudinal_optical_phonon_meV": 83}, "masses_of_one_band_and_valley_in_HSE06": {"electron": {"density_of_states": 1.6, "harmonic_mean": 1.3}, "hole": {"density_of_states": 3.1, "harmonic_mean": 2.7}}}, "notes_on_the_results": {"notes_with_values_in_HSE06_unless_they_name_another_method": ["This Mg_Hf–Nb_Hf(0) lies 2.51 eV above the lowest that was found at that charge, and so is metastable. The level between the two charges' lowest states is at 1.42 eV from the valence band's edge.", "Mg_Hf–Nb_Hf(0) is never the lowest charge (a negative U), by at least 0.29 eV: +1 and -1 are equal at 1.13 eV from the valence band's edge."]}, "run_times": ["HSE06 relaxation and search for lower electronic states in our DFT code, 4 runs (144 atoms): 32 to 65 s each on one H100.", "HSE06 in our DFT code: both charges' relaxations, the points of both curves, and the searches for lower electronic states (144 atoms): 299 s on one H100.", "HSE06 relaxation of the perfect supercell, and band edges in the primitive cell, in our DFT code (144 atoms): 19 s on one H200.", "HSE06 electron–phonon couplings with the band edges in our DFT code (144 atoms): 173 s on one H100.", "DD-r²SCAN in our DFT code: both charges' relaxations, the points of both curves, and the searches for lower electronic states (144 atoms): 319 s on one H100.", "DD-r²SCAN relaxation of the perfect supercell, and band edges in the primitive cell, in our DFT code (144 atoms): 17 s on one H200.", "HISS in our DFT code: both charges' relaxations, the points of both curves, and the searches for lower electronic states (144 atoms): 400 s on one H100.", "HISS relaxation of the perfect supercell, and band edges in the primitive cell, in our DFT code (144 atoms): 49 s on one H200.", "r²SCAN in our DFT code: both charges' relaxations, the points of both curves, and the searches for lower electronic states (144 atoms): 1,456 s on 32 vCPUs (AMD EPYC 9755).", "r²SCAN relaxation of the perfect supercell, and band edges in the primitive cell, in our DFT code (144 atoms): 20 s on 32 vCPUs (AMD EPYC)."]}